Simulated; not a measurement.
{"series": "Capture at the levels of v_Si in 4H-SiC", "what_changes": "the charge", "about": "These values are gathered from the members' own records, and the series may have further members that aren't given here. A pair of members is compared in the methods that have both. The methods disagree on it if two put it in opposite orders, each by more than any stated margin, and it's otherwise too close to tell if one is within that margin. Signs are counted likewise. A percentage is null where the mean size is within the margin. Agreement between methods doesn't show that they're right.", "quantities": [{"quantity": "the level above the valence band, in eV", "methods_and_checks": ["DFT, in supercells of 120 to 224 sites, with the screened hybrid HSE06, r²SCAN with 1/ε∞ of exact exchange (DD-r²SCAN), the middle-range hybrid HISS and plain r²SCAN. Each has its own band edges and its own curves, along the line between the two charges' minima. A small v is a vacancy. HSE06's levels passed their lab check, missing 55 measured ones, mostly in Si, Ge and GaN, by 0.13 eV on average (10% of the gap), while HISS's and r²SCAN's failed it. HSE06's differences within a host missed by 0.14 eV, nearly their own mean size, its only three in oxides were about 0.4 eV too shallow, and no gate oxide or silicon nitride was checked."], "members": [{"member": "(0/-1)", "note": "It lies on the hexagonal site of Si. Its own record has further notes.", "HSE06": 1.24, "DD-r²SCAN": 1.44, "HISS": 1.73, "r²SCAN": 0.85}, {"member": "(-1/-2)", "note": "It lies on the quasi-cubic site of Si. Its own record has further notes.", "HSE06": 2.39, "DD-r²SCAN": 2.56, "HISS": 2.74}, {"member": "(-2/-3)", "note": "It lies on the quasi-cubic site of Si. Its own record has further notes.", "HSE06": 2.68, "DD-r²SCAN": 2.87, "HISS": 3.06, "r²SCAN": 2.34}]}, {"quantity": "the mean of the two charges' relaxation energies, in eV", "methods_and_checks": ["DFT, in supercells of 120 to 224 sites, with the screened hybrid HSE06, r²SCAN with 1/ε∞ of exact exchange (DD-r²SCAN), the middle-range hybrid HISS and plain r²SCAN. Each has its own band edges and its own curves, along the line between the two charges' minima. A small v is a vacancy. These missed their lab check: 20 in HSE06, mostly in GaN, were too large by 0.17 eV on average (53% of their mean), as an offset and not a factor, though changes within a host were good to 28%."], "members": [{"member": "(0/-1)", "note": "It lies on the hexagonal site of Si. Its own record has further notes.", "HSE06": 0.24, "DD-r²SCAN": 0.24, "HISS": 0.26, "r²SCAN": 0.22}, {"member": "(-1/-2)", "note": "It lies on the quasi-cubic site of Si. Its own record has further notes.", "HSE06": 0.33, "DD-r²SCAN": 0.36, "HISS": 0.42, "r²SCAN": 0.28}, {"member": "(-2/-3)", "note": "It lies on the quasi-cubic site of Si. Its own record has further notes.", "HSE06": 0.33, "DD-r²SCAN": 0.37, "HISS": 0.43, "r²SCAN": 0.28}], "agreement": {"margin": 0.03, "all methods": {"on_each_member's_sign": {"agree": 3, "disagree": 0}, "on_each_pair's_order": {"disagree": 0}}, "DD-r²SCAN against HSE06": {"on_each_member's_sign": {"agree": 3, "disagree": 0}, "on_each_pair's_order": {"disagree": 0}, "mean_difference": 0.0233, "mean_absolute_difference_as_percent_of_the_mean_size": 7.8, "mean_absolute_difference_in_changes_between_members_as_percent_of_their_mean_size": 44.4}, "HISS against HSE06": {"on_each_member's_sign": {"agree": 3, "disagree": 0}, "on_each_pair's_order": {"disagree": 0}, "mean_difference": 0.07, "mean_absolute_difference_as_percent_of_the_mean_size": 23.3, "mean_absolute_difference_in_changes_between_members_as_percent_of_their_mean_size": 88.9}, "r²SCAN against HSE06": {"on_each_member's_sign": {"agree": 3, "disagree": 0}, "on_each_pair's_order": {"disagree": 0}, "mean_difference": -0.04, "mean_absolute_difference_as_percent_of_the_mean_size": 13.3, "mean_absolute_difference_in_changes_between_members_as_percent_of_their_mean_size": 33.3}}}, {"quantity": "the classical barrier to capturing an electron, in eV, where the level is in the gap and the curves give one under 2.5", "methods_and_checks": ["DFT, in supercells of 120 to 224 sites, with the screened hybrid HSE06, r²SCAN with 1/ε∞ of exact exchange (DD-r²SCAN), the middle-range hybrid HISS and plain r²SCAN. Each has its own band edges and its own curves, along the line between the two charges' minima. A small v is a vacancy. These missed their lab check: half of 16 in HSE06 were 0.12 to 2.3 eV where the measured activation energy is under 0.09, so a high one doesn't show that the real capture is slow."], "members": [{"member": "(0/-1)", "note": "It lies on the hexagonal site of Si. Its own record has further notes. HSE06's is over 2.5."}, {"member": "(-1/-2)", "note": "It lies on the quasi-cubic site of Si. Its own record has further notes. HSE06's, HISS's and r²SCAN's rest on an extended curve.", "r²SCAN": 0.08}, {"member": "(-2/-3)", "note": "It lies on the quasi-cubic site of Si. Its own record has further notes. HSE06's, DD-r²SCAN's and HISS's rest on an extended curve.", "HSE06": 0.01, "DD-r²SCAN": 0.06, "HISS": 0.02, "r²SCAN": 0.0}]}]}